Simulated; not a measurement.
{"material": "amorphous Si₃₀Ge₂₉Se₂₂S₁₉", "nominal_atomic_percent": {"Ge": 29.0, "S": 19.0, "Se": 22.0, "Si": 30.0}, "how_its_cells_were_made": "A learned potential (a NEP) cooled 6 melts of about 100 atoms (starting temperature 1200 K) at 0.7 K/ps, under 0.3 GPa, and another, PET-MAD, annealed them. VASP, in r²SCAN+rVV10 without spin, then relaxed each glass's atoms and volume at 0 K. The melts were cooled under a load, which was chosen to bring six trial glasses near their measured densities. So fast a quench leaves more disorder than a real glass has, and the composition may really crystallise or unmix.", "cell": "Number 5 of 6. One cell's values scatter about the glass's.", "atoms_in_the_cell": {"Ge": 29, "S": 19, "Se": 22, "Si": 30}, "structure": {"method": "A learned potential's quench, last relaxed in r²SCAN+rVV10 by our DFT code.", "cubic_cell_side_angstrom": 13.521, "positions_angstrom": {"Ge": [[6.84, 6.01, 7.46], [8.06, 4.93, 3.51], [0.84, 3.61, 12.77], [12.0, 7.81, 8.07], [2.5, 0.34, 5.54], [3.19, 3.04, 13.15], [3.08, 2.72, 5.57], [0.74, 12.75, 4.27], [5.95, 12.61, 1.08], [2.38, 12.92, 7.82], [4.61, 5.69, 8.61], [2.83, 3.74, 3.33], [8.0, 7.76, 6.24], [3.67, 1.16, 11.58], [10.24, 13.43, 9.72], [7.18, 4.18, 5.82], [0.54, 11.51, 8.66], [10.79, 3.44, 8.64], [9.97, 10.28, 1.53], [11.65, 11.91, 8.13], [11.1, 7.9, 1.61], [12.61, 1.86, 12.69], [0.49, 12.42, 10.94], [1.44, 0.08, 0.94], [0.65, 9.02, 8.57], [3.02, 1.36, 9.23], [4.68, 0.8, 2.39], [0.65, 4.89, 3.08], [7.07, 9.79, 5.0]], "S": [[7.88, 11.32, 6.41], [1.91, 4.02, 7.07], [12.02, 4.46, 7.01], [6.58, 4.84, 12.78], [2.3, 8.14, 7.2], [6.28, 0.4, 9.06], [5.65, 10.52, 1.85], [12.76, 0.37, 0.85], [3.65, 9.29, 4.3], [1.19, 8.41, 0.87], [5.59, 3.82, 9.76], [7.81, 8.07, 12.36], [5.52, 7.36, 10.28], [10.54, 1.09, 3.28], [8.9, 9.39, 3.53], [12.96, 1.84, 8.81], [8.16, 13.09, 1.39], [11.6, 11.14, 3.29], [13.32, 2.93, 3.86]], "Se": [[6.38, 12.04, 12.17], [12.17, 5.29, 10.59], [6.33, 0.5, 5.58], [6.35, 2.54, 2.48], [9.06, 2.77, 6.67], [11.15, 0.01, 6.37], [0.6, 10.65, 5.52], [4.28, 7.17, 0.14], [10.14, 12.23, 11.97], [13.12, 10.84, 12.53], [5.9, 6.19, 3.62], [7.83, 10.0, 9.51], [10.5, 2.84, 13.2], [3.37, 10.79, 12.57], [2.41, 6.19, 10.78], [8.69, 6.17, 9.11], [0.08, 6.75, 4.53], [7.7, 1.77, 12.05], [11.09, 8.72, 10.31], [1.81, 11.77, 2.39], [9.68, 6.05, 0.91], [4.09, 11.24, 7.4]], "Si": [[10.82, 9.59, 4.7], [11.23, 3.17, 3.54], [4.69, 4.87, 0.28], [4.56, 13.09, 4.47], [10.45, 4.28, 5.6], [2.71, 9.91, 6.13], [6.07, 6.85, 12.34], [11.11, 4.28, 1.35], [4.98, 4.42, 2.54], [12.94, 7.32, 0.25], [11.83, 13.19, 4.28], [0.81, 4.56, 10.61], [1.19, 8.13, 10.73], [1.33, 2.98, 8.88], [11.45, 7.42, 3.94], [12.4, 0.66, 10.61], [5.13, 10.8, 3.92], [5.13, 2.18, 8.5], [11.04, 9.83, 7.09], [2.34, 12.85, 12.36], [8.36, 13.24, 12.8], [12.6, 7.44, 11.41], [7.68, 7.87, 10.21], [1.44, 9.53, 12.58], [2.74, 1.93, 1.68], [5.43, 2.53, 6.21], [5.95, 0.63, 11.15], [8.78, 9.68, 7.45], [9.52, 6.35, 4.87], [13.28, 5.08, 0.84]]}}, "density": {"method": "The volume that VASP's r²SCAN+rVV10 gave after the learned potential's quench.", "known_error": "It was about 4% under the measured density in 32 chalcogenide glasses and films.", "g_per_cm3": 3.56}, "thermal_conductivity": {"method": "Calculated by the harmonic theory of Allen and Feldman, in r²SCAN+rVV10 without spin, by our plane-wave PAW DFT code. That relaxed the cell's atoms again at its volume, to 0.003 eV/Å, and found its force constants by perturbation theory, at 300 eV and Γ. They were interpolated to 4×4×4 wavevectors, with the long-ranged forces of the Born charges. A mode's diffusivity sums its couplings to the others by the heat flux, and we gave that sum's delta function a Gaussian's standard deviation of 0.63 meV, which is four spacings of the lower half of the modes. The modes have Bose–Einstein statistics, and the structure is frozen at every temperature. Anharmonicity, the long free paths of sound waves, any electrons' heat and a film's interfaces are left out.", "known_error": "It usually reads low, and it failed its check on changes. For about 35 chalcogenide glasses and films at room temperature, it gave a median of about 0.75 of the measured value, and 0.6 to 1.15 for eight in ten. Most bulk selenides read about 0.7, as did Ge₂Sb₂Te₅, the best-measured film, while one laboratory's films and two Te-rich glasses mostly read high. It followed the changes among bulk Ge–Ga–Se glasses, but among like tellurides it did worse than assuming none. Other temperatures are unchecked, and many such glasses soften or crystallise below 600 K.", "at_300_k_w_per_m_k": 0.236, "along_x_y_and_z_at_300_k_w_per_m_k": [0.215, 0.225, 0.268], "by_temperature_w_per_m_k": {"100 K": 0.191, "150 K": 0.215, "200 K": 0.226, "250 K": 0.232, "300 K": 0.236, "400 K": 0.24, "500 K": 0.241, "600 K": 0.243}}, "dielectric_response": {"method": "Perturbation theory in r²SCAN+rVV10 by our DFT code, on one shifted k-point, with the ions' part from the harmonic modes at Γ. One soft mode can dominate that part in a cell.", "known_error": "These weren't checked against measurements, and defect levels in a quenched cell's gap can inflate them. In 99 chalcogenide cells the electronic constant was a median 6% above that of a method in VASP, and the static one 9%. In this cell, the program warned that the k-points may be too few for this response.", "electronic_dielectric_constant": 8.91, "static_dielectric_constant": 11.9, "mean_born_charges_e": {"Ge": 0.88, "S": -1.83, "Se": -1.48, "Si": 1.4}}, "run_times": ["r²SCAN+rVV10 relaxation, perturbation theory with a field and Allen–Feldman sums in our DFT code (100 atoms): 555 s on 16 vCPUs (Intel Xeon)."]}